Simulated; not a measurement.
{"formula": "Bi2Si3O9", "space_group": "P6_3/m", "property": "point defect", "of": {"defect": "interstitial H"}, "method": {"name": "r²SCAN supercell at one k-point, searched from several starting structures in PBEsol, corrected for its size, and set against HSE06's band edges", "program": "VASP 6.6.1, with our DFT code for the band edges and the permittivity, and pydefect 0.10.1 for the correction", "known_error": "Hydrogen's levels were 0.07 eV from measured ones on average in eight semiconductors, though in wide gaps it came out deep where a shallow state is also seen; formation energies were 0.5 eV off for Schottky and Frenkel pairs, nearly all in halides, and a like calculation of neutral oxygen vacancies was 0.8 eV off."}, "notes": ["Charges from +1 to −1 were calculated, in a supercell of 84 atoms whose images lie 9.5 Å apart. There, at one mean-value k-point, away from Γ, VASP relaxed twelve defect structures with PBEsol, and then, with r²SCAN, the best at each charge that the defect held. A relaxation stops, often at its first step in the second functional, once it is predicted to gain under 4 meV more in the first or 8 meV in the second, and that gain is counted. One that runs out of steps may have up to 50 meV left. The size correction (after Kumagai and Oba) uses a static permittivity of 7.3 to 11.1 by axis.", "Only its likeliest places were calculated, so a lower one may have been missed. Only the nearest neighbours are listed, so longer bonds may be left out. In such a compound of Bi, HSE06's gap may be too wide as well as too narrow, and the levels' depths err with it. The edges' error also passes into the formation energies of charged states, and of those with a shallow or localised carrier.", "The remaining notes are on the crystal's structure and ground state.", "With spin–orbit coupling a gap in r²SCAN is usually too narrow, so it needn't be nearer the real one than the gap without."], "values": {"host_band_gap_eV": 5.09, "stable_charges": [1, -1], "transition_levels": [{"charges": "+1/-1", "above_valence_band_eV": 3.55, "below_conduction_band_eV": 1.54}], "formation_energy_with_fermi_level_at_valence_band_top_eV": {"+1": -1.65, "-1": 5.45}, "formation_energy_with_fermi_level_in_mid_gap_eV": 0.89, "growth_for_these_energies": {"favours_the_defect": "most", "chemical_potentials_from_elements_at_0_K_eV": {"H": -0.71}, "in_equilibrium_with": ["H₂ gas at 1000 K and 1 bar"]}}, "structure": {"cell": {"a": 6.844, "c": 9.51}, "sites": [["Bi", "4f", "1/3", "2/3", 0.0252], ["Si", "6h", 0.2793, 0.0653, 0.25], ["O", "6h", 0.0565, 0.8102, 0.25], ["O", "12i", 0.0787, 0.6632, 0.6086]], "relaxed_in": "r²SCAN", "starting_structure": "a calculated one from the Materials Project"}, "ground_state": {"method": "r²SCAN", "program": "our DFT code", "energy_above_hull_meV_per_atom": 3, "magnetic_order": "none"}, "notes_on_the_results": {"notes": ["Aligned by the mean electrostatic potential, HSE06's valence-band top lies 0.60 eV below r²SCAN's, and its conduction-band bottom 0.23 eV above r²SCAN's, whose gap is 4.26 eV with the supercell's settings. These values leave out spin–orbit coupling, which narrows the ground state's gap by 0.31 eV. Unless it is said below, a deep level stays put while those edges move, so its depth changes by that edge's shift.", "The level (+1/−1) takes more than one electron at once (negative U), and there the charge 0 lies 0.28 eV higher with its electron self-trapped (and its self-interaction taken out).", "At a charge of +1, it has 1 O at 0.98 Å. At a charge of −1, it has 2 Bi at 2.10 Å.", "The following capture's numbers are only for information, and aren't settled, since one of its two states is never stable. At a charge of 0 the defect can capture a hole from the valence-band top, which frees 3.83 eV. The atoms then move, by 6.3 amu^½ Å in mass-weighted distance, and give 1.56 eV to phonons, so the emission peaks at 2.27 eV. Of that relaxation, 0.35 eV is the correction for the cell's size, mostly for the ions' polarisation beyond it. The motion and its forces are only those within the cell. By the forces that set off that motion, the phonons' mean energy is 48 meV, and so the Huang–Rhys factor is 32. That makes the band 0.65 eV wide at half its height in the cold, and 0.76 eV at 300 K. The two states' parabolas cross 0.82 eV up, which is the classical barrier to capture without light. Any error in HSE06's gap passes into these energies. This capture is at the level (+1/0), 3.83 eV above the valence-band top and 1.26 eV below the conduction-band bottom. That isn't among the levels above, since the state at a charge of 0 misses being stable by 0.28 eV where it comes nearest. In that state the electron traps itself. 68% of its orbital is on one Bi, with 6% on one O nearby. The Bi's 4 bonds to O, of 2.12 to 2.50 Å, lengthen by between 0.09 and 0.42 Å. The Bi moves 0.25 Å relative to those neighbours.", "With the Fermi level at the valence-band top, the formation energy is 2.18 eV at a charge of 0. By these runs that charge is never stable.", "H₂ is taken as no richer than at 1000 K and 1 bar, and all else is at 0 K. Steam and hydrogen's other gaseous compounds are counted only as solids at 0 K, so in a crystal that hydrogen reduces easily the true formation energy is higher. With the Fermi level less than 1.65 eV above the valence-band top its energy is below zero, so it would form until it had pushed the Fermi level back.", "The remaining notes are on the crystal's structure and ground state.", "Without spin–orbit coupling, a wide gap in r²SCAN of an oxide of Bi is typically within about 10% of the measured edge of absorption."]}, "run_times": {"this_property": ["Our DFT code, r²SCAN single point (28 atoms, 48 k-points): 11 s on 4 vCPUs (AMD EPYC).", "Our DFT code, r²SCAN single point (28 atoms, 144 k-points): 8 s on 16 vCPUs (AMD EPYC).", "Our DFT code, HSE06 single point (28 atoms, 18 k-points): 41 s on 16 vCPUs (AMD EPYC).", "Our DFT code, r²SCAN single point with band energies (28 atoms, 75 k-points, bands at 4 k-points): 20 s on 4 vCPUs (AMD EPYC).", "Our DFT code, r²SCAN DFPT Γ-point phonons, permittivity and Born charges with their ground state (28 atoms, 48 k-points, further k-points of its own for the field's response): 85 s on 16 vCPUs (Intel Xeon).", "pydefect, finite-size charge corrections, 18 runs: 2 to 4 s each on 4 vCPUs, summing to 43 s.", "Its runs, timed or not, include those on the perfect crystal, and any on an element, but not those behind its hull of competing phases."]}}